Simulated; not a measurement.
{"formula": "UO2(O2)·4H2O", "space_group": "C2/c", "property": "infrared spectrum", "method": {"name": "r²SCAN+rVV10, from the harmonic vibrations at Γ and the Born charges, with the response to a field in r²SCAN", "program": "dft", "known_error": "In our tests of r²SCAN on 200 measured infrared and Raman lines of 41 crystals, half of the frequencies were within 1.6% and nine in ten within 7%, soft ones worst, but no intensity was compared with a measurement."}, "notes": ["By symmetry, the optical modes are 24Ag + 24Bg, seen in Raman spectra alone; and 26Au + 25Bu, seen in infrared spectra alone.", "Only a few kinds of bond are examined in naming a mode's motion, so it may also stretch others.", "The lines are at their harmonic, transverse frequencies. Stability away from Γ wasn't calculated. Intensities are areas, averaged over directions and for a mole of the formula as it's written. A relative one has the largest as 100, and is null where symmetry forbids the line. Brackets give the direction of the field that is absorbed. Only the main shares of the kinetic energy are given.", "In our test on UO₂F₂, two programs' U–O stretches differed by 5 to 7%.", "Harmonic stretches of bonds to H lie several per cent above the real ones.", "The values leave out spin–orbit coupling.", "The remaining notes are on the crystal's structure and ground state.", "Where empty 5f levels set the gap, that in r²SCAN+rVV10 can be far narrower than a hybrid functional's, and we haven't tested it against measurement.", "With spin–orbit coupling a gap in r²SCAN+rVV10 is usually too narrow, so it needn't be nearer the real one than the gap without."], "caution": "Some of these results are doubtful; see the notes after them.", "structure": {"cell": {"a": 13.683, "b": 6.575, "c": 8.521, "beta": 123.87}, "sites": [["U", "4a", 0, 0, 0], ["O", "8f", 0.0167, 0.2564, 0.086], ["O", "8f", 0.0634, 0.1186, 0.8063], ["O", "8f", 0.1589, 0.4884, 0.955], ["O", "8f", 0.2084, 0.0621, 0.674], ["H", "8f", 0.0971, 0.4161, 0.4305], ["H", "8f", 0.1187, 0.3596, 0.8945], ["H", "8f", 0.2406, 0.4548, 0.3739], ["H", "8f", 0.2408, 0.4566, 0.1871]], "relaxed_in": "r²SCAN+rVV10", "starting_structure": "a calculated one from the Materials Project"}, "values": {"infrared_active_lines": 51, "strongest_line_cm-1": 3196, "its_intensity_km_per_mol": 5613, "total_intensity_km_per_mol": 20565, "highest_polar_longitudinal_frequency_cm-1": 3554, "lines": [{"frequency_cm-1": 60, "symmetry": "Au (∥ b)", "relative_intensity": 0, "raman_active": false, "kinetic_energy": "U 74%, O 24%"}, {"frequency_cm-1": 70, "symmetry": "Bu (⊥ b)", "relative_intensity": 0, "raman_active": false, "kinetic_energy": "U 75%, O 24%"}, {"frequency_cm-1": 78, "symmetry": "Bg", "relative_intensity": null, "raman_active": true, "kinetic_energy": "O 95%", "motion": "shifts H₂O groups"}, {"frequency_cm-1": 79, "symmetry": "Ag", "relative_intensity": null, "raman_active": true, "kinetic_energy": "O 95%", "motion": "shifts H₂O groups"}, {"frequency_cm-1": 107, "symmetry": "Au (∥ b)", "relative_intensity": 0, "raman_active": false, "kinetic_energy": "O 64%, U 33%"}, {"frequency_cm-1": 116, "symmetry": "Ag", "relative_intensity": null, "raman_active": true, "kinetic_energy": "O 92%", "motion": "shifts H₂O groups"}, {"frequency_cm-1": 121, "symmetry": "Bg", "relative_intensity": null, "raman_active": true, "kinetic_energy": "O 94%", "motion": "shifts H₂O groups"}, {"frequency_cm-1": 124, "symmetry": "Bu (⊥ b)", "relative_intensity": 0, "raman_active": false, "kinetic_energy": "O 79%", "motion": "shifts H₂O groups"}, {"frequency_cm-1": 125, "symmetry": "Au (∥ b)", "relative_intensity": 0, "raman_active": false, "kinetic_energy": "O 75%, U 21%", "motion": "shifts H₂O groups"}, {"frequency_cm-1": 143, "symmetry": "Bu (⊥ b)", "relative_intensity": 0, "raman_active": false, "kinetic_energy": "O 86%", "motion": "shifts H₂O groups"}, {"frequency_cm-1": 144, "symmetry": "Ag", "relative_intensity": null, "raman_active": true, "kinetic_energy": "O 94%"}, {"frequency_cm-1": 165, "symmetry": "Bu (⊥ b)", "relative_intensity": 0, "raman_active": false, "kinetic_energy": "O 83%", "motion": "shifts H₂O groups"}, {"frequency_cm-1": 170, "symmetry": "Bg", "relative_intensity": null, "raman_active": true, "kinetic_energy": "O 90%", "motion": "shifts H₂O groups"}, {"frequency_cm-1": 177, "symmetry": "Au (∥ b)", "relative_intensity": 0, "raman_active": false, "kinetic_energy": "O 75%, U 18%", "motion": "shifts H₂O groups"}, {"frequency_cm-1": 183, "symmetry": "Bg", "relative_intensity": null, "raman_active": true, "kinetic_energy": "O 97%"}, {"frequency_cm-1": 184, "symmetry": "Ag", "relative_intensity": null, "raman_active": true, "kinetic_energy": "O 92%", "motion": "shifts H₂O groups"}, {"frequency_cm-1": 195, "symmetry": "Bu (⊥ b)", "relative_intensity": 0, "raman_active": false, "kinetic_energy": "O 96%", "motion": "shifts O₂ groups"}, {"frequency_cm-1": 197, "symmetry": "Au (∥ b)", "relative_intensity": 0, "raman_active": false, "kinetic_energy": "O 76%, U 16%", "motion": "shifts H₂O groups"}, {"frequency_cm-1": 202, "symmetry": "Bg", "relative_intensity": null, "raman_active": true, "kinetic_energy": "O 97%", "motion": "shifts H₂O groups"}, {"frequency_cm-1": 208, "symmetry": "Au (∥ b)", "relative_intensity": 0, "raman_active": false, "kinetic_energy": "O 77%", "motion": "shifts H₂O groups"}, {"frequency_cm-1": 212, "symmetry": "Bg", "relative_intensity": null, "raman_active": true, "kinetic_energy": "O 92%", "motion": "shifts H₂O groups"}, {"frequency_cm-1": 214, "symmetry": "Ag", "relative_intensity": null, "raman_active": true, "kinetic_energy": "O 94%"}, {"frequency_cm-1": 216, "symmetry": "Bu (⊥ b)", "relative_intensity": 2, "raman_active": false, "kinetic_energy": "O 68%, U 25%", "motion": "shifts H₂O groups"}, {"frequency_cm-1": 240, "symmetry": "Bu (⊥ b)", "relative_intensity": 4, "raman_active": false, "kinetic_energy": "O 86%"}, {"frequency_cm-1": 251, "symmetry": "Ag", "relative_intensity": null, "raman_active": true, "kinetic_energy": "O 96%"}, {"frequency_cm-1": 255, "symmetry": "Bg", "relative_intensity": null, "raman_active": true, "kinetic_energy": "O 97%"}, {"frequency_cm-1": 265, "symmetry": "Au (∥ b)", "relative_intensity": 0, "raman_active": false, "kinetic_energy": "O 92%"}, {"frequency_cm-1": 271, "symmetry": "Au (∥ b)", "relative_intensity": 2, "raman_active": false, "kinetic_energy": "O 93%"}, {"frequency_cm-1": 275, "symmetry": "Au (∥ b)", "relative_intensity": 0, "raman_active": false, "kinetic_energy": "O 72%, U 26%"}, {"frequency_cm-1": 288, "symmetry": "Bu (⊥ b)", "relative_intensity": 0, "raman_active": false, "kinetic_energy": "O 95%"}, {"frequency_cm-1": 295, "symmetry": "Ag", "relative_intensity": null, "raman_active": true, "kinetic_energy": "O 95%"}, {"frequency_cm-1": 301, "symmetry": "Bu (⊥ b)", "relative_intensity": 0, "raman_active": false, "kinetic_energy": "O 88%", "motion": "shifts H₂O groups"}, {"frequency_cm-1": 303, "symmetry": "Ag", "relative_intensity": null, "raman_active": true, "kinetic_energy": "O 91%", "motion": "shifts H₂O groups"}, {"frequency_cm-1": 329, "symmetry": "Bg", "relative_intensity": null, "raman_active": true, "kinetic_energy": "O 89%", "motion": "shifts H₂O groups"}, {"frequency_cm-1": 330, "symmetry": "Bu (⊥ b)", "relative_intensity": 10, "raman_active": false, "kinetic_energy": "O 91%", "motion": "shifts O₂ groups"}, {"frequency_cm-1": 347, "symmetry": "Au (∥ b)", "relative_intensity": 0, "raman_active": false, "kinetic_energy": "O 86%", "motion": "shifts H₂O groups"}, {"frequency_cm-1": 360, "symmetry": "Bg", "relative_intensity": null, "raman_active": true, "kinetic_energy": "O 97%", "motion": "turns O₂ groups"}, {"frequency_cm-1": 371, "symmetry": "Bu (⊥ b)", "relative_intensity": 4, "raman_active": false, "kinetic_energy": "O 96%"}, {"frequency_cm-1": 405, "symmetry": "Au (∥ b)", "relative_intensity": 0, "raman_active": false, "kinetic_energy": "O 96%", "motion": "turns O₂ groups"}, {"frequency_cm-1": 414, "symmetry": "Ag", "relative_intensity": null, "raman_active": true, "kinetic_energy": "O 98%", "motion": "turns O₂ groups"}, {"frequency_cm-1": 418, "symmetry": "Bg", "relative_intensity": null, "raman_active": true, "kinetic_energy": "O 94%", "motion": "shifts H₂O groups"}, {"frequency_cm-1": 435, "symmetry": "Bu (⊥ b)", "relative_intensity": 1, "raman_active": false, "kinetic_energy": "O 86%", "motion": "shifts H₂O groups"}, {"frequency_cm-1": 440, "symmetry": "Ag", "relative_intensity": null, "raman_active": true, "kinetic_energy": "O 90%", "motion": "shifts H₂O groups"}, {"frequency_cm-1": 442, "symmetry": "Bg", "relative_intensity": null, "raman_active": true, "kinetic_energy": "O 93%"}, {"frequency_cm-1": 446, "symmetry": "Au (∥ b)", "relative_intensity": 0, "raman_active": false, "kinetic_energy": "O 84%", "motion": "shifts H₂O groups"}, {"frequency_cm-1": 547, "symmetry": "Bg", "relative_intensity": null, "raman_active": true, "kinetic_energy": "H 97%", "motion": "turns H₂O groups"}, {"frequency_cm-1": 555, "symmetry": "Ag", "relative_intensity": null, "raman_active": true, "kinetic_energy": "H 97%", "motion": "turns H₂O groups"}, {"frequency_cm-1": 565, "symmetry": "Au (∥ b)", "relative_intensity": 0, "raman_active": false, "kinetic_energy": "H 96%", "motion": "turns H₂O groups"}, {"frequency_cm-1": 568, "symmetry": "Bu (⊥ b)", "relative_intensity": 0, "raman_active": false, "kinetic_energy": "H 93%", "motion": "turns H₂O groups"}, {"frequency_cm-1": 588, "symmetry": "Au (∥ b)", "relative_intensity": 0, "raman_active": false, "kinetic_energy": "H 98%", "motion": "turns H₂O groups"}, {"frequency_cm-1": 589, "symmetry": "Bu (⊥ b)", "relative_intensity": 1, "raman_active": false, "kinetic_energy": "H 95%", "motion": "turns H₂O groups"}, {"frequency_cm-1": 595, "symmetry": "Bg", "relative_intensity": null, "raman_active": true, "kinetic_energy": "H 95%", "motion": "turns H₂O groups"}, {"frequency_cm-1": 599, "symmetry": "Ag", "relative_intensity": null, "raman_active": true, "kinetic_energy": "H 96%", "motion": "turns H₂O groups"}, {"frequency_cm-1": 673, "symmetry": "Ag", "relative_intensity": null, "raman_active": true, "kinetic_energy": "H 95%", "motion": "turns H₂O groups"}, {"frequency_cm-1": 675, "symmetry": "Bu (⊥ b)", "relative_intensity": 3, "raman_active": false, "kinetic_energy": "H 94%", "motion": "turns H₂O groups"}, {"frequency_cm-1": 739, "symmetry": "Bg", "relative_intensity": null, "raman_active": true, "kinetic_energy": "H 64%, O 36%", "motion": "turns H₂O groups"}, {"frequency_cm-1": 753, "symmetry": "Au (∥ b)", "relative_intensity": 3, "raman_active": false, "kinetic_energy": "H 85%", "motion": "turns H₂O groups"}, {"frequency_cm-1": 811, "symmetry": "Bu (⊥ b)", "relative_intensity": 5, "raman_active": false, "kinetic_energy": "H 94%", "motion": "turns H₂O groups"}, {"frequency_cm-1": 812, "symmetry": "Ag", "relative_intensity": null, "raman_active": true, "kinetic_energy": "O 100%", "motion": "stretches U–O"}, {"frequency_cm-1": 817, "symmetry": "Bg", "relative_intensity": null, "raman_active": true, "kinetic_energy": "O 64%, H 36%", "motion": "stretches U–O"}, {"frequency_cm-1": 824, "symmetry": "Au (∥ b)", "relative_intensity": 6, "raman_active": false, "kinetic_energy": "H 94%", "motion": "turns H₂O groups"}, {"frequency_cm-1": 839, "symmetry": "Bu (⊥ b)", "relative_intensity": 6, "raman_active": false, "kinetic_energy": "O 57%, H 34%", "motion": "stretches U–O"}, {"frequency_cm-1": 840, "symmetry": "Bg", "relative_intensity": null, "raman_active": true, "kinetic_energy": "H 90%", "motion": "turns H₂O groups"}, {"frequency_cm-1": 844, "symmetry": "Au (∥ b)", "relative_intensity": 14, "raman_active": false, "kinetic_energy": "H 82%, O 16%", "motion": "turns H₂O groups"}, {"frequency_cm-1": 851, "symmetry": "Ag", "relative_intensity": null, "raman_active": true, "kinetic_energy": "H 93%", "motion": "turns H₂O groups"}, {"frequency_cm-1": 860, "symmetry": "Bu (⊥ b)", "relative_intensity": 1, "raman_active": false, "kinetic_energy": "H 66%, O 31%", "motion": "turns H₂O groups"}, {"frequency_cm-1": 886, "symmetry": "Au (∥ b)", "relative_intensity": 6, "raman_active": false, "kinetic_energy": "O 71%, H 18%", "motion": "stretches U–O"}, {"frequency_cm-1": 908, "symmetry": "Bg", "relative_intensity": null, "raman_active": true, "kinetic_energy": "H 99%", "motion": "turns H₂O groups"}, {"frequency_cm-1": 912, "symmetry": "Ag", "relative_intensity": null, "raman_active": true, "kinetic_energy": "H 96%", "motion": "turns H₂O groups"}, {"frequency_cm-1": 926, "symmetry": "Ag", "relative_intensity": null, "raman_active": true, "kinetic_energy": "H 91%", "motion": "turns H₂O groups"}, {"frequency_cm-1": 938, "symmetry": "Au (∥ b)", "relative_intensity": 0, "raman_active": false, "kinetic_energy": "O 75%, H 25%", "motion": "stretches O–O"}, {"frequency_cm-1": 942, "symmetry": "Au (∥ b)", "relative_intensity": 0, "raman_active": false, "kinetic_energy": "H 75%, O 25%", "motion": "turns H₂O groups"}, {"frequency_cm-1": 943, "symmetry": "Bg", "relative_intensity": null, "raman_active": true, "kinetic_energy": "H 90%", "motion": "turns H₂O groups"}, {"frequency_cm-1": 946, "symmetry": "Ag", "relative_intensity": null, "raman_active": true, "kinetic_energy": "O 94%", "motion": "stretches O–O"}, {"frequency_cm-1": 985, "symmetry": "Bu (⊥ b)", "relative_intensity": 0, "raman_active": false, "kinetic_energy": "H 92%", "motion": "turns H₂O groups"}, {"frequency_cm-1": 1619, "symmetry": "Bu (⊥ b)", "relative_intensity": 5, "raman_active": false, "kinetic_energy": "H 93%", "motion": "bends H₂O groups"}, {"frequency_cm-1": 1641, "symmetry": "Bg", "relative_intensity": null, "raman_active": true, "kinetic_energy": "H 94%", "motion": "bends H₂O groups"}, {"frequency_cm-1": 1652, "symmetry": "Au (∥ b)", "relative_intensity": 0, "raman_active": false, "kinetic_energy": "H 94%", "motion": "bends H₂O groups"}, {"frequency_cm-1": 1661, "symmetry": "Bg", "relative_intensity": null, "raman_active": true, "kinetic_energy": "H 94%", "motion": "bends H₂O groups"}, {"frequency_cm-1": 1665, "symmetry": "Ag", "relative_intensity": null, "raman_active": true, "kinetic_energy": "H 93%", "motion": "bends H₂O groups"}, {"frequency_cm-1": 1674, "symmetry": "Au (∥ b)", "relative_intensity": 0, "raman_active": false, "kinetic_energy": "H 94%", "motion": "bends H₂O groups"}, {"frequency_cm-1": 1695, "symmetry": "Ag", "relative_intensity": null, "raman_active": true, "kinetic_energy": "H 95%", "motion": "bends H₂O groups"}, {"frequency_cm-1": 1699, "symmetry": "Bu (⊥ b)", "relative_intensity": 1, "raman_active": false, "kinetic_energy": "H 95%", "motion": "bends H₂O groups"}, {"frequency_cm-1": 3131, "symmetry": "Ag", "relative_intensity": null, "raman_active": true, "kinetic_energy": "H 91%", "motion": "stretches O–H antisymmetrically"}, {"frequency_cm-1": 3131, "symmetry": "Bu (⊥ b)", "relative_intensity": 88, "raman_active": false, "kinetic_energy": "H 91%", "motion": "stretches O–H antisymmetrically"}, {"frequency_cm-1": 3156, "symmetry": "Bg", "relative_intensity": null, "raman_active": true, "kinetic_energy": "H 96%", "motion": "stretches O–H symmetrically"}, {"frequency_cm-1": 3166, "symmetry": "Au (∥ b)", "relative_intensity": 0, "raman_active": false, "kinetic_energy": "H 96%", "motion": "stretches O–H symmetrically"}, {"frequency_cm-1": 3196, "symmetry": "Ag", "relative_intensity": null, "raman_active": true, "kinetic_energy": "H 96%", "motion": "stretches O–H symmetrically"}, {"frequency_cm-1": 3196, "symmetry": "Bu (⊥ b)", "relative_intensity": 100, "raman_active": false, "kinetic_energy": "H 96%", "motion": "stretches O–H symmetrically"}, {"frequency_cm-1": 3200, "symmetry": "Bg", "relative_intensity": null, "raman_active": true, "kinetic_energy": "H 93%", "motion": "stretches O–H"}, {"frequency_cm-1": 3205, "symmetry": "Au (∥ b)", "relative_intensity": 6, "raman_active": false, "kinetic_energy": "H 93%", "motion": "stretches O–H"}, {"frequency_cm-1": 3365, "symmetry": "Bu (⊥ b)", "relative_intensity": 3, "raman_active": false, "kinetic_energy": "H 94%", "motion": "stretches O–H"}, {"frequency_cm-1": 3382, "symmetry": "Bg", "relative_intensity": null, "raman_active": true, "kinetic_energy": "H 93%", "motion": "stretches O–H"}, {"frequency_cm-1": 3383, "symmetry": "Ag", "relative_intensity": null, "raman_active": true, "kinetic_energy": "H 94%", "motion": "stretches O–H"}, {"frequency_cm-1": 3389, "symmetry": "Au (∥ b)", "relative_intensity": 52, "raman_active": false, "kinetic_energy": "H 93%", "motion": "stretches O–H"}, {"frequency_cm-1": 3509, "symmetry": "Bu (⊥ b)", "relative_intensity": 10, "raman_active": false, "kinetic_energy": "H 94%", "motion": "stretches O–H"}, {"frequency_cm-1": 3514, "symmetry": "Ag", "relative_intensity": null, "raman_active": true, "kinetic_energy": "H 95%", "motion": "stretches O–H"}, {"frequency_cm-1": 3514, "symmetry": "Au (∥ b)", "relative_intensity": 28, "raman_active": false, "kinetic_energy": "H 94%", "motion": "stretches O–H"}, {"frequency_cm-1": 3519, "symmetry": "Bg", "relative_intensity": null, "raman_active": true, "kinetic_energy": "H 94%", "motion": "stretches O–H"}]}, "ground_state": {"method": "r²SCAN+rVV10", "program": "dft", "energy_above_hull_meV_per_atom": 18, "magnetic_order": "none"}, "notes_on_the_results": {"notes": ["The second strongest line, at 3131 cm⁻¹, is 88% as strong as the strongest, so a small error could make them change places.", "The Born charges, as means over directions and each element's atoms, are 4.98 for U, −1.29 for O and 0.67 for H. A line's dipole needn't follow from the mean Born charges, since their principal values run from 3.75 to 6.42 for U, from −2.63 to −0.25 for O and from 0.23 to 1.50 for H."]}, "run_times": {"this_property": ["r²SCAN+rVV10 finite-difference Γ-point phonons with their ground state (34 atoms, 48 k-points): 17 min on 16 vCPUs (AMD EPYC).", "r²SCAN DFPT permittivity and Born charges with their ground state (34 atoms, 48 k-points, 4×4×4 k-mesh for the field's response in a reduced basis): 2.8 min on 16 vCPUs (AMD EPYC).", "Together these used 5.4 vCPU-hours."]}}